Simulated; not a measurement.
{"formula": "NaAgCuF5", "space_group": "P-1", "property": "altermagnetism and spin splitting", "method": {"name": "r²SCAN+U (U = 3 eV on Cu)", "program": "dft", "known_error": "Its classing of a given order agreed with a second analysis for all 137 antiferromagnets in our tests, so it is as sure as the calculated order and structure."}, "notes": ["These values belong to the calculated collinear order, which may well not be the real one, and another order would have others.", "The remaining notes are on the crystal's structure and ground state.", "r²SCAN+U can choose the wrong magnetic order, or give one to a crystal that really has none.", "Where Cu is beyond divalent, the gap and the moments can be false: r²SCAN with a U gave both to LaCuO₃, whose films are paramagnetic metals (Wang et al., arXiv:2504.07369, 2025).", "With a U, an order of the d orbitals can distort a crystal far more than it really does."], "caution": "The crystal's structure or ground state is in some doubt; see the notes after the results.", "values": {"is_altermagnet": false, "largest_spin_moment_within_a_sphere_μB": 0.83, "best_other_order_less_best_altermagnet_meV_per_magnetic_atom": -2.8}, "structure": {"cell": {"a": 5.552, "b": 6.129, "c": 7.138, "alpha": 107.25, "beta": 90.26, "gamma": 113.08}, "sites": [["Na", "2i", 0.3404, 0.638, 0.1669], ["Ag", "2i", 0.317, 0.6947, 0.6758], ["Cu", "1a", 0, 0, 0], ["Cu", "1b", 0, 0, 0.5], ["F", "2i", 0.0827, 0.7109, 0.9201], ["F", "2i", 0.0979, 0.7147, 0.4366], ["F", "2i", 0.1185, 0.0744, 0.7688], ["F", "2i", 0.4019, 0.2551, 0.5144], ["F", "2i", 0.4281, 0.2927, 0.1052]], "relaxed_in": "r²SCAN+U (U = 3 eV on Cu)", "starting_structure": "a calculated one from the Alexandria database"}, "ground_state": {"method": "r²SCAN+U", "program": "dft", "energy_above_hull_meV_per_atom": 35, "magnetic_order": "antiferromagnetic"}, "notes_on_the_results": {"notes": ["In the calculated order, spins are parallel out to 3.46 Å, and opposed in all of the Ag–Cu2 pairs at 3.48 Å and in all of the Cu1–Cu2 pairs at 3.57 Å. An element's sites are numbered as they come in the structure. The real crystal's pattern can be another.", "It isn't an altermagnet, since a translation takes one spin's atoms to the other's, which makes the two spins' bands the same at every k-point. Of the orders that were searched, the best altermagnet lies 2.8 meV per Ag or Cu atom higher. That compares the best order of each sort on the structure and k-points of the search's rougher runs, and so leaves out what each gains by relaxing.", "The remaining notes are on the crystal's structure and ground state.", "The crystal's relaxation began in space group C2/c with 16 atoms in the primitive cell, and didn't keep that symmetry.", "The crystal has moments on Ag, which has no U, and in our tests on such compounds the gap in r²SCAN+U was typically a third of HSE06's."]}}